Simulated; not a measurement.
{"formula": "Pd5PbSb", "space_group": "P4/mmm", "property": "optical response and colour of a metal", "method": {"name": "r²SCAN", "program": "dft", "known_error": "In our tests on 21 metals, its reflectance near 633 nm missed the measured one by 4 percentage points in the median, but by 19 to 28 in copper, TiN and AuAl₂, and in an earlier test by 38 in VN."}, "notes": ["The spectrum is that of independent particles, without local fields or spin–orbit coupling. The free electrons' damping isn't calculated, but taken as 0.1 eV. The transitions between bands are smeared by 0.1 eV, and their lifetimes, which would smooth peaks and dips, are left out.", "A reflectance is a flat surface's at normal incidence, and the colour is that of its mirror reflection in daylight. They and ε are means over polarisations. The film is free-standing and has that mean ε, and the sunlight is AM1.5G. The sphere is far smaller than the wavelength, and a value for a range is a mean over photon energy.", "The lowest plasmon is taken as the first energy at which ε₁ rises through zero with an ε₂ under 2, or under 5 if that zero is sharp."], "structure": {"cell": {"a": 4.084, "c": 7.495}, "sites": [["Pd", "1a", 0, 0, 0], ["Pd", "4i", 0, 0.5, 0.2752], ["Pb", "1c", 0.5, 0.5, 0], ["Sb", "1b", 0, 0, 0.5]], "relaxed_in": "r²SCAN", "starting_structure": "a calculated one from the Alexandria database"}, "values": {"unscreened_plasma_energy_of_free_electrons_eV": 4.26, "least_unscreened_plasma_energy_over_polarisations_eV": 4.07, "polarisation_of_plasmon_and_onset": "along c", "lowest_plasmon_eV": null, "interband_onset_eV": null, "reflectance_percent": {"450 nm": 53, "550 nm": 63, "633 nm": 68, "650 nm": 68}, "permittivity_at_633_nm": {"ε1": -13, "ε2": 23}, "interband_ε2": {"0.5 eV": 48, "0.75 eV": 46, "1 eV": 44, "1.25 eV": 31, "1.5 eV": 36, "2 eV": 21, "3 eV": 10, "5 eV": 6.3}, "plasmonic_quality_−ε1/ε2_at_633_nm": 0.55, "colour_CIELAB": {"L*": 84, "a*": 0, "b*": 9, "C*": 9}, "sunlight_absorbed_by_an_opaque_piece_percent": 37, "daylight_through_a_10_nm_film_percent": 25, "width_of_hyperbolic_range_eV": 0.0, "absorption_of_a_small_sphere_in_water_um2_per_um3": {"400 to 700 nm": 19, "700 to 1350 nm": 3.9}, "mean_interband_ε2_from_800_to_2500_nm": 40}, "ground_state": {"method": "r²SCAN", "program": "dft", "energy_above_hull_meV_per_atom": 22, "magnetic_order": "none"}, "notes_on_the_results": {"notes": ["The free electrons' plasma energy is 4.26 eV (4.1 across c and 4.6 along c). The plasmon is given for light polarised along c, where the crystal conducts best. That polarisation's ε₁ first rises through zero at 0.58 eV, but with an ε₂ of 60 that is too damped to count as a plasmon. That polarisation has no plasmon up to 24 eV.", "Up to 8 eV, the mean ε₂ of the transitions between bands has a local peak of 48 at 0.8 eV. For light polarised along c, the ε₂ of the transitions between bands is already over 1 at 0.3 eV, the lowest energy that is looked at, so no onset is given.", "The absorption of a small sphere of it in water has no strong, clear peak between 0.5 and 5 eV, but rises to 66 μm² per μm³ by 5 eV. The sphere's plasmon needs ε₁ near −3.5 and a small ε₂.", "From 7.02 eV to 7.59 eV, ε₁ is negative for one polarisation and positive for another, and that is the widest of several such stretches. But to count as hyperbolic it has to be larger in size than ε₂ in both, and no such range is 0.05 eV wide. Within that stretch it comes nearest at 7.24 eV, where ε is 0.15 + 3.9i across c and −0.53 + 3.7i along c."]}, "run_times": {"this_property": ["r²SCAN single point with independent-particle optics (7 atoms, 486 k-points, 126 bands, k·p interpolation between the k-points): 1.9 min on 4 vCPUs (Intel Xeon)."]}}